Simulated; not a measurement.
{"property": "core-level binding energies and their shifts (XPS)", "surface": "bare hexagonal La₂O₃(0001)", "species": "MoO2Cl2 (dichlorodioxomolybdenum), adsorbed whole. Its Mo is bonded to 1 O of the surface; 2 of its O are each bonded to 1 La of the surface; 1 of its Cl is bonded to 1 La of the surface.", "structure_from": "r²SCAN+rVV10 in our DFT code relaxed it, after a search with a learned potential. It's the lowest structure found in which the adsorbate stays whole, and its reactions, which may lead lower, weren't searched for. In that functional it lies at -2.61 eV from the clean slab and the free adsorbate.", "series": ["Core levels after adsorption of compounds of Mo on bare hexagonal La₂O₃(0001), changing the ligands", "Core levels after adsorption of MoO2Cl2 on bare oxides, changing the oxide", "Core levels after adsorption of MoO2Cl2 on hexagonal La₂O₃(0001), changing how the surface is ended"], "slab": "The slab was cut from the bulk crystal, with 2 layers of five planes, of which the lowest is held. Its back is bare and relaxed. Here its cell has 56 O, 36 La, Mo and 2 Cl in all, on 1.20 nm², which makes 0.83 of the added species per nm².", "definition": "A binding energy is the energy that takes one electron out of that atom's core shell, with the other electrons relaxed and the nuclei held, as in the main line of an X-ray photoelectron spectrum (XPS). It counts from the clean face's vacuum level, with the substrate's own lines held where they are on the clean face, as spectra are aligned in practice. A measured spectrum counts from the sample's Fermi level, and so lies several eV lower, so it's the distances between the lines here, the substrate's included, that compare with one. A shift is this line less the other, so that a positive one is a higher binding energy. Its initial-state part is the change in the depth of the shell's Kohn–Sham level without a hole, and its final-state part is the rest, which is negative where the hole is better screened. Satellites, multiplets and vibrations are left out.", "method": "Plane-wave PAW DFT in VASP 6.6.1, in r²SCAN, HSE06 and PBEsol, all on that one structure, with a cutoff of 450 eV, real-space projectors, Gaussian smearing of 0.05 eV, the Γ point, and the Coulomb kernel cut off across the vacuum. The PAW files are O, La, Mo_sv and Cl_GW. Each energy is the difference of two self-consistent total energies, with and without the hole (ΔSCF). The hole is spherical and has no spin, and the rest of the core is frozen. The runs have no spin. The electron leaves the slab. Our own classical correction turns the thin slab, with a hole in every cell, into a thick solid with one hole. It treats the hole as a charge in a layered dielectric (after Komsa and Pasquarello, Phys. Rev. Lett. 110, 095505, 2013), whose permittivity is the slab's own answer to a field in r²SCAN. With a hole the bands' fillings are held, with few or no empty bands, so VASP's warnings of too few bands and of their order are expected. The energy is minimised until a step gains under 3 meV, or for at most 16 steps (twice, if those still gain over 30), in PBEsol from the ground state's orbitals, and then in each other functional from the last one's. That aims at the state which grows out of the ground state, though where the hole pulls an empty level down, electrons can drift into it. Charges are Bader's, from critic2, and count the hole's own. They're only a rough guide to a shift, since a hole makes its atom's basin swell, and the border between two atoms of one element moves easily. So a species' gain of Bader electrons overstates what the hole draws from the slab, most of all where its atom is bonded to the surface. A bond here is a distance within about 0.4 Å of the sum of two covalent radii.", "scale": "", "known_errors": "Our lab check was on OH, water and small molecules on oxides, half of them on TiO₂. r²SCAN missed 14 measured shifts between two lines of one element in one sample by 0.30 eV on average, or 11% of their mean size (HSE06 by 0.31 eV and PBEsol by 0.29 eV), and by 1.1 at most, and had the right sign in 14 of the 14 of 0.2 eV or more. It missed 4 distances between lines of unlike elements by 0.34 eV on average, or 0.16% (HSE06 by 0.26 eV and PBEsol by 0.53 eV), and by 0.5 at most. That met our own marks. It had no case like this one, with such a species on this sort of substrate, so these values' errors may be larger. A transition metal's own line in a compound is less sure: r²SCAN missed 6 measured shifts of Ti, Cr, Fe and Co between gases by 0.45 eV on average, or 18% (HSE06 by 0.30 eV). The scale of Mo is set in a metallic crystal, and carries over to other materials less well. On such scales r²SCAN's binding energies of gases were off from measurements by -0.1 to +0.1 eV for Sn, -1.2 to -0.3 eV for Ti, -1.1 to -0.3 eV for Cr, +0.3 to +0.4 eV for Fe and +0.2 to +0.9 eV for Co (at most 0.3%), and no other element was tested. A distance between such a line and another element's has that error too, and shifts between like compounds should be surer. On the molecules by which we chose the PAW files, r²SCAN's shifts differed on average from those of all-electron PySCF, whose whole core relaxes, by 0.17 eV for Mo (3%; 4 molecules; 0.04 eV in the final-state part alone), 0.09 eV for Cl (3%; 7 molecules; 0.03 eV in the final-state part alone) and 0.03 eV for O (2%; 8 molecules; 0.05 eV in the final-state part alone). In tests on a few insulators and semiconductors, a line moved by 0.03 eV on average and 0.16 at most with the holes twice as far apart, at the same coverage (21 holes, in PBEsol); by 0.03 eV on average and 0.10 at most with a thicker slab (9 holes, in PBEsol); by 0.01 eV on average and 0.08 at most with a finer k-mesh (15 holes, in PBEsol); by 0.03 eV on average and 0.13 at most with a cutoff of 600 eV and exact projectors (9 holes, in r²SCAN). Between our thin slabs of one compound, the distance of the substrate's own lines from each other varies by up to about 0.4 eV (0.7 in SrTiO₃). No shift of a surface species from a free molecule was checked against measurements, and such a one also has the error of the face's vacuum level. The lines are for this coverage, and include the field of the species in the other cells. In three PBEsol tests outside metals, a quarter of the coverage moved a line by 0.14 to 0.37 eV, or 14 to 27% of the species' change to the vacuum level. A line also depends on its structure: bonds 0.02 Å shorter moved one molecule's Hf 4f by 0.22 eV.", "not_calculated": "La's line, which charge transfer splits in two.", "substrate": {"about": "Its own lines are of a hole on one atom near the clean slab's middle, which is only 5 Å under its outermost atoms, moved by their initial-state shifts to the mean of that element's atoms there.", "doubt": "The energy of the hole in O was slow to settle, so such a line, and the shifts from it, are less sure.", "binding_energy_eV": {"O 1s": {"r²SCAN": 533.14, "HSE06": 533.09, "PBEsol": 533.43}}, "electronic_permittivity_in_the_slab's_middle_in_r²SCAN": 4.4, "change_of_the_vacuum_level_from_the_clean_face's_in_r²SCAN_eV": 1.26}, "lines": [{"line": "Mo 3d5/2", "atom": "Mo1", "which_is": "Mo in MoO2Cl2, bonded to 2 O and 2 Cl, and to O of the surface", "atoms_like_it_with_itself": 1, "bond_lengths_ang": {"O": [1.72, 1.72], "Cl": [2.31, 2.45], "surface O": [1.9]}, "height_over_the_clean_face's_outermost_heavy_atom_ang": 2.1, "rerun": "So r²SCAN and HSE06 were run again from r²SCAN's own ground state, which stops sooner, with less of that transfer, and those are the values here. Where a transfer is real, the first value may be the better one. PBEsol's correction for the images takes the new dipole too. At first r²SCAN gave 236.74 eV.", "doubt": "Its energy was slow to settle, as La₂O₃'s is without a hole too, and so is a little less sure.", "binding_energy_eV": {"r²SCAN": 236.99, "HSE06": null, "PBEsol": 236.48}, "why_null": {"HSE06": "Its electrons went on drifting, and so no longer fit the correction for the hole's images, which is r²SCAN's."}, "shifts": [{"from": "free MoO2Cl2's Mo bonded to 2 O and 2 Cl", "eV": {"r²SCAN": -2.62, "PBEsol": -2.66}, "initial-state_part_in_r²SCAN_eV": -0.96, "final-state_part_in_r²SCAN_eV": -1.66}], "in_r²SCAN": {"bader_charge_without_and_with_the_hole_e": [2.55, 2.19], "species'_gain_of_bader_electrons_with_the_hole": 0.4, "correction_for_the_hole's_images_already_included_eV": 3.23}}, {"line": "Cl 2p3/2", "atom": "Cl2", "which_is": "Cl in MoO2Cl2, bonded to Mo, and to La of the surface", "atoms_like_it_with_itself": 1, "bond_lengths_ang": {"Mo": [2.45], "surface La": [2.98]}, "height_over_the_clean_face's_outermost_heavy_atom_ang": 2.3, "doubt": "Its energy was slow to settle, as La₂O₃'s is without a hole too, and so is a little less sure.", "binding_energy_eV": {"r²SCAN": 203.21, "HSE06": 203.3, "PBEsol": 203.22}, "shifts": [{"from": "free MoO2Cl2's Cl bonded to Mo", "eV": {"r²SCAN": -3.34, "HSE06": -3.29, "PBEsol": -3.35}, "initial-state_part_in_r²SCAN_eV": -2.1, "final-state_part_in_r²SCAN_eV": -1.24}], "in_r²SCAN": {"bader_charge_without_and_with_the_hole_e": [-0.62, 0.05], "species'_gain_of_bader_electrons_with_the_hole": 0.17, "correction_for_the_hole's_images_already_included_eV": 3.21}}, {"line": "O 1s", "atom": "O3", "which_is": "O in MoO2Cl2, bonded to Mo, and to La of the surface", "atoms_like_it_with_itself": 2, "bond_lengths_ang": {"Mo": [1.72], "surface La": [2.61]}, "height_over_the_clean_face's_outermost_heavy_atom_ang": 2.0, "doubt": "Its energy was slow to settle, as La₂O₃'s is without a hole too, and so is a little less sure.", "binding_energy_eV": {"r²SCAN": 535.43, "HSE06": 535.52, "PBEsol": 535.49}, "shifts": [{"from": "the substrate's own line", "eV": {"r²SCAN": 2.29, "HSE06": 2.43, "PBEsol": 2.07}, "initial-state_part_in_r²SCAN_eV": 2.19, "final-state_part_in_r²SCAN_eV": 0.1}, {"from": "free MoO2Cl2's O bonded to Mo", "eV": {"r²SCAN": -2.96, "HSE06": -2.92, "PBEsol": -2.97}, "initial-state_part_in_r²SCAN_eV": -1.5, "final-state_part_in_r²SCAN_eV": -1.46}], "in_r²SCAN": {"bader_charge_without_and_with_the_hole_e": [-0.9, -0.6], "species'_gain_of_bader_electrons_with_the_hole": 0.28, "correction_for_the_hole's_images_already_included_eV": 3.2}}, {"line": "Cl 2p3/2", "atom": "Cl4", "which_is": "Cl in MoO2Cl2, bonded to Mo", "atoms_like_it_with_itself": 1, "bond_lengths_ang": {"Mo": [2.31]}, "height_over_the_clean_face's_outermost_heavy_atom_ang": 4.4, "doubt": "Its energy was slow to settle, as La₂O₃'s is without a hole too, and so is a little less sure.", "binding_energy_eV": {"r²SCAN": 202.93, "HSE06": 203.04, "PBEsol": 202.99}, "shifts": [{"from": "free MoO2Cl2's Cl bonded to Mo", "eV": {"r²SCAN": -3.61, "HSE06": -3.55, "PBEsol": -3.58}, "initial-state_part_in_r²SCAN_eV": -2.33, "final-state_part_in_r²SCAN_eV": -1.28}], "in_r²SCAN": {"bader_charge_without_and_with_the_hole_e": [-0.52, 0.11], "species'_gain_of_bader_electrons_with_the_hole": 0.27, "correction_for_the_hole's_images_already_included_eV": 3.43}}, {"line": "O 1s", "atom": "O5", "which_is": "surface O bonded to 3 La, and to Mo of the species", "atoms_like_it_with_itself": 1, "bond_lengths_ang": {"La": [2.47, 2.56, 2.57], "species Mo": [1.9]}, "height_over_the_clean_face's_outermost_heavy_atom_ang": 0.3, "doubt": "Its energy was slow to settle, as La₂O₃'s is without a hole too, and so is a little less sure.", "binding_energy_eV": {"r²SCAN": 534.91, "HSE06": 534.96, "PBEsol": 535.05}, "shifts": [{"from": "the substrate's own line", "eV": {"r²SCAN": 1.77, "HSE06": 1.87, "PBEsol": 1.63}, "initial-state_part_in_r²SCAN_eV": 1.65, "final-state_part_in_r²SCAN_eV": 0.12}], "in_r²SCAN": {"bader_charge_without_and_with_the_hole_e": [-1.22, -0.79], "correction_for_the_hole's_images_already_included_eV": 3.11}}], "agreement_of_the_functionals": {"shifts_whose_sign_they_agree_on": 6, "shifts_whose_sign_they_disagree_on": 0, "their_mean_span": "0.14 eV, or 5% of the shifts' mean size"}, "clean_face's_top_atoms'_binding_energies_in_r²SCAN_eV": ["O bonded to 3 La, 0.0 Å deep: 533.11", "O bonded to 6 La, 2.1 Å deep: 532.89"], "structure": {"about": "In Å, with z along the outward normal. The atoms with lines are numbered, and the rest of the species and the slab's nearest atoms follow.", "cell_ang": [[11.786, 0.0, 0.0], [-5.893, 10.207, 0.0], [0.0, 0.0, 25.0]], "atoms": ["Mo1 0.00 0.00 0.00", "Cl2 0.00 2.44 0.21", "O3 -1.42 -0.95 -0.18", "Cl4 0.00 0.15 2.31", "O5 0.00 0.48 -1.84", "O 1.42 -0.96 -0.18", "La 0.00 2.78 -2.75", "La 2.05 -0.80 -2.71", "La -2.05 -0.80 -2.71", "O 1.97 -3.07 -2.31", "O -1.98 -3.07 -2.30", "O -1.89 1.46 -4.20", "O 1.89 1.46 -4.20", "O 0.00 -1.72 -4.19", "O -2.00 3.83 -2.25", "O 2.00 3.83 -2.26", "O 3.95 0.40 -2.16", "O -3.95 0.40 -2.17"]}, "run_times": ["the ground state of a slab in VASP, in PBEsol and then r²SCAN and then HSE06, with its answer to a field (95 atoms): 6,086 s on 16 vCPUs (AMD EPYC).", "a core hole of a slab in VASP, in PBEsol and then r²SCAN and then HSE06, 5 runs (95 atoms): 1,869 to 3,038 s each on 16 vCPUs (AMD EPYC).", "a core hole of a slab in VASP, in r²SCAN and then HSE06 (95 atoms): 4,551 s on 16 vCPUs (AMD EPYC)."]}